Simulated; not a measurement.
{"formula": "Li2TiSiO5", "space_group": "P4/nmm", "property": "Seebeck coefficient against doping and temperature", "of": {"carriers": "electrons"}, "method": {"name": "Boltzmann equation at a constant relaxation time, on r²SCAN's bands with spin–orbit coupling", "program": "The DFT code and BoltzTraP2 26.3.1", "known_error": "In our only tests with gaps over 1 eV in r²SCAN, on three oxides and TiCoSb, whose gaps reach 2.2 eV, it fell short of all 14 measured coefficients, typically by a third."}, "notes": ["BoltzTraP2 interpolated the bands from 64 k-points that symmetry leaves distinct, and misses further points near the edges by about 1 meV.", "Each mass is that of one parabolic band with as many electrons and the same conductivity or Seebeck coefficient.", "The values without an axis are for grains of all orientations side by side.", "While one sign of carrier conducts, the coefficient depends on how the relaxation time changes with energy, and not on its length. The second set of values has scattering in proportion to the density of states, which in doped crystals missed measurements by more, nearly always falling short, and sometimes had the wrong sign.", "Doping only moves the Fermi level in the static crystal's bands, which is crude at 10²¹ per cm³. Phonon drag and polarons are left out, and whether the crystal can be so doped or so heated isn't calculated.", "The remaining notes are on the crystal's structure and ground state.", "In a wide-gap oxide of Ti, V, Nb, Ta, Mo or W, the gap in r²SCAN is typically 0 to 15% below the measured edge of absorption, by our tests."], "caution": "Some of these results are doubtful; see the notes after them.", "values": {"net_doping_per_cm3": [1e+18, 1e+19, 1e+20, 1e+21], "seebeck_coefficient_microvolt_per_K": {"300 K": [-691, -493, -298, -127], "600 K": [-781, -583, -385, -193], "900 K": [-816, -618, -420, -222]}, "seebeck_coefficient_with_scattering_by_density_of_states_microvolt_per_K": {"300 K": [-622, -424, -230, -61], "600 K": [-717, -519, -321, -131], "900 K": [-769, -570, -372, -177]}, "seebeck_coefficient_by_axis_microvolt_per_K": {"a": {"300 K": [-694, -496, -301, -131], "600 K": [-785, -586, -389, -196], "900 K": [-819, -621, -423, -225]}, "c": {"300 K": [-673, -475, -279, -98], "600 K": [-747, -548, -350, -154], "900 K": [-784, -586, -387, -188]}}, "conductivity_over_relaxation_time_1e18_per_ohm_m_s": {"300 K": [0.0091, 0.091, 0.89, 7.5], "600 K": [0.0057, 0.057, 0.57, 5.0], "900 K": [0.0038, 0.038, 0.38, 3.5]}, "conductivity_over_relaxation_time_by_axis_1e18_per_ohm_m_s": {"a": {"300 K": [0.012, 0.12, 1.2, 10], "600 K": [0.0078, 0.078, 0.77, 6.9], "900 K": [0.0053, 0.053, 0.52, 4.8]}, "c": {"300 K": [0.0033, 0.033, 0.32, 2.4], "600 K": [0.0016, 0.016, 0.16, 1.3], "900 K": [0.00094, 0.0094, 0.092, 0.8]}}, "fermi_level_above_the_conduction_band_bottom_eV": {"300 K": [-0.15, -0.08, -0.02, 0.06], "600 K": [-0.36, -0.24, -0.12, 0.01], "900 K": [-0.6, -0.42, -0.24, -0.06]}, "conductivity_mass_in_electron_masses": {"300 K": [3.1, 3.1, 3.2, 3.7], "600 K": [4.9, 4.9, 5.0, 5.6], "900 K": [7.4, 7.4, 7.4, 8.1]}, "seebeck_mass_in_electron_masses": {"300 K": [4.6, 4.6, 4.7, 4.9], "600 K": [4.6, 4.6, 4.6, 4.5], "900 K": [4.1, 4.1, 4.0, 3.9]}, "highest_power_factor_over_relaxation_time_1e10_W_per_m_K2_s": {"300 K": 13, "600 K": 19, "900 K": 17}, "doping_at_that_power_factor_per_cm3": {"300 K": 7e+20, "600 K": 1e+21, "900 K": 1e+21}, "seebeck_coefficient_at_that_power_factor_microvolt_per_K": {"300 K": -152, "600 K": -193, "900 K": -222}, "gap_of_these_bands_eV": 3.84}, "structure": {"origin_choice": 2, "cell": {"a": 6.426, "c": 4.394}, "sites": [["Li", "4d", 0, 0, 0], ["Ti", "2c", 0.25, 0.25, 0.4035], ["Si", "2b", 0.75, 0.25, 0.5], ["O", "2c", 0.25, 0.25, 0.792], ["O", "8i", 0.25, 0.5449, 0.2824]], "relaxed_in": "r²SCAN", "starting_structure": "a calculated one from the Materials Project"}, "ground_state": {"method": "r²SCAN", "program": "dft", "energy_above_hull_meV_per_atom": 0, "magnetic_order": "none"}, "notes_on_the_results": {"notes": ["The bands have a gap of 3.84 eV, against a gap of 3.84 eV without spin–orbit coupling.", "Within 0.3 eV of their bottom, the conduction bands have minima at M (one valley, shared by 2 bands). Valleys with a barrier of under 15 meV between them count as one.", "The highest power factor is sought among the dopings of 10¹⁷ to 10²¹ per cm³ that give the coefficient the carriers' own sign, and leave the Fermi level within 0.5 eV of the gap. At 600 and 900 K it is still rising at one of those limits."]}, "run_times": {"this_property": ["r²SCAN+SOC single point with band energies, 2 runs (18 atoms, 48 k-points): 7 s (bands at 33 k-points) and 15 s (bands at 71 k-points) on 16 vCPUs.", "BoltzTraP2, band interpolation and Boltzmann transport (18 atoms, 13 bands, 64 irreducible k-points): 5 s on 4 vCPUs (AMD EPYC).", "BoltzTraP2, band interpolation and search for valleys (18 atoms, 13 bands, 64 irreducible k-points): 2 s on 4 vCPUs (AMD EPYC).", "Together these used 6.3 vCPU-minutes."]}}